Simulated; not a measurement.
{"step": "SiCl2N(C(CH3)(NCH(CH3)2))(CH(CH3)2)* → iPr-amd* + SiCl2*", "abbreviations": {"iPr-amd": "N,N'-diisopropylacetamidinate, C8H17N2"}, "face": "δ-Ni₂Si(100)", "about": "Part of a network of reactions for the thermal atomic layer deposition of Ni2Si on itself. The slab was cut from the crystal at rev-vdW-DF2's lattice (a = 5.016, b = 3.715, c = 7.040 Å), and is 6.9 Å thick, with its lowest 44% of atoms held and Ni outermost. In rev-vdW-DF2 it had the lowest surface energy, by only 1 to 3%, of 57 endings of 9 low-index faces that aren't polar, each in its smallest cell, at chemical potentials midway between those of the film's equilibria with its two neighbouring solids. In rev-vdW-DF2's tests of this slab with Cl, CO and an adatom, a finer k-mesh than the energies' moved an energy of adsorption by up to 0.007 eV (0.5%), a wider cell (where the site was the same) by 0.009 eV (0.7%), and more held layers by 0.07 eV (5.0%), where the percentages are of those energies' mean size. The film is taken to be this form of the crystal, though it may grow in another, or be amorphous.", "method": "Plane-wave PAW DFT in our DFT code. rev-vdW-DF2 made the structures and vibrations, from starts that learned potentials proposed, and r²SCAN+rVV10, optB88-vdW and RPBE are single points on those structures. optB88-vdW is close kin to rev-vdW-DF2, so their agreement shows little, and RPBE has no dispersion, so it binds large fragments too weakly. A star marks what is adsorbed. Each fragment is alone in its cell on a clean face, where a film that grows is crowded and rough. Energies are electronic, with no zero-point energy unless they say so. The slab is Ni72Si36, with its lowest 48 atoms held, in a cell of 1.57 nm² by 25 Å, with a dipole correction. Its k-mesh is 2×2 shifted for structures and 2×2 shifted for energies, which are extrapolated from a Gaussian smearing of 0.2 eV. Each energy had a search for lower electronic states. rev-vdW-DF2's also tested for a magnet, and the other methods have spin only where it found one. Wavenumbers are with the slab held still, so by the reduced mass the stretch of a bond to one of its atoms is too low, by up to about half where that atom is much the lighter. Reactants and products are each at their lowest found, and apart, from runs that aren't among those timed here. Atoms count as bonded within 1.22 times the sum of their covalent radii plus 0.1 Å, and hollows of different stacking aren't told apart.", "search": "The learned potential PET-MAD began 18 scans and 40 guesses with the bonds half made, and refined the lowest, which it also tried at 24 other places. Another learned potential climbed from 32 copies of the lowest tops. DFT tried 3 of the lowest paths, and a lower one may exist. Moves between sites and conformers are taken to be faster than the step. One calculator jumped between all these structures, which is the likely cause of any warning on its trajectory's energy.", "known_errors": ["Against 15 barriers of small molecules on Ru, Rh, Ir and NiAl, derived from measurements (three are those of functionals that match molecular beams, one of them RPBE), the mean absolute error was 0.41 eV (46% of the mean size) in rev-vdW-DF2, 0.50 (55%) in r²SCAN+rVV10, 0.35 (39%) in optB88-vdW and 0.16 (18%) in RPBE. On average rev-vdW-DF2 put the 7 from the gas 0.56 eV (77%) too low, the 5 splittings on the surface 0.29 eV (31%) too low and the 3 recombinations 0.28 eV (22%) too high. In rev-vdW-DF2, 29 differences between them of over 0.2 eV (0.87 on average) were 58% off, and 86% had the right sign. So rev-vdW-DF2 missed our pass mark (0.2 eV and 25%, with differences under 50% off and 85% right in sign). RPBE met it. Trends between faces are barely tested. No measured case had a halogen, a precursor or a large ligand, or was on Mo or a silicide.", "A random 162 steps were searched again on PET-MAD alone, about three times as hard and from another seed. In rev-vdW-DF2 its top was over 0.1 eV lower (about 14% of a typical barrier) in 24, and that much higher in 11. Only 10 of the lower ones were converged saddles that lead to the products, and those were at most 0.5 eV lower.", "As a test of the program alone, VASP made r²SCAN+rVV10 single points on the same structures for 1099 steps of smaller fragments without spin. Its barriers differed from our DFT code's by a mean 0.004 eV (0.6% of their mean size), and by at most 0.03."], "outcome": "The top is a saddle that was converged on DFT's forces, with a negative curvature along its mode. DFT relaxations from its two sides gave the structures before and after it. Those could stop at 0.05 eV/Å, so either may be a shelf and no true minimum.", "top_above_the_reactants_eV": {"rev-vdW-DF2": 0.46, "r²SCAN+rVV10": 0.49, "optB88-vdW": 0.52, "RPBE": 0.54, "range": "0.08 eV, 16% of their mean size (0.06 eV without RPBE)"}, "reaction_energy_eV": {"rev-vdW-DF2": -0.16, "r²SCAN+rVV10": -0.2, "optB88-vdW": -0.06, "RPBE": -0.2, "range": "0.14 eV, 90% of their mean size (0.14 eV without RPBE)", "signs": "agree"}, "rates": {"about": "By transition-state theory, at kT/h over the highest in free energy of the top and the two sides, with no tunnelling, diffusion or count of equivalent paths. Where two fragments meet, a constant is per site, and is to be multiplied by both coverages. The adsorbate's atoms vibrate harmonically on a rigid slab, with imaginary modes and those under 50 cm⁻¹ raised to that, which understates the entropy of what is loosely bound.", "°C": [200, 300, 400], "forward": {"rev-vdW-DF2_zero_point_change_to_the_top_eV": -0.02, "rev-vdW-DF2_prefactor_over_the_top_at_300_°C_per_s": "1.4e+12", "log10_rate_constant_per_s": {"rev-vdW-DF2": [7.4, 8.3, 8.9], "r²SCAN+rVV10": [7.0, 7.9, 8.6], "optB88-vdW": [6.7, 7.7, 8.4], "RPBE": [6.5, 7.5, 8.2], "range": [0.9, 0.8, 0.7], "range_without_RPBE": [0.7, 0.6, 0.5]}}, "backward": {"rev-vdW-DF2_zero_point_change_to_the_top_eV": 0.01, "rev-vdW-DF2_prefactor_over_the_top_at_300_°C_per_s": "6.8e+11", "log10_rate_constant_per_s": {"rev-vdW-DF2": [5.2, 6.3, 7.2], "r²SCAN+rVV10": [4.3, 5.7, 6.6], "optB88-vdW": [5.5, 6.6, 7.4], "RPBE": [3.7, 5.1, 6.1], "range": [1.8, 1.5, 1.3], "range_without_RPBE": [1.2, 0.9, 0.8]}}}, "in_rev-vdW-DF2": {"apart": {"SiCl2N(C(CH3)(NCH(CH3)2))(CH(CH3)2)*": "N to 1 Ni; Si to 2 Ni and 1 Si; Cl to 1 Ni", "iPr-amd*": "N to 1 Ni; N to 1 Ni and 1 Si", "SiCl2*": "Si to 3 Ni; Cl to 1 Ni"}, "along_the_path": {"before": {"eV_against_the_top_on_the_structures_mesh": -0.2, "parting_N17–Si28_Å": 1.88, "bonded": "N to 1 Ni (×2); Si to 3 Ni; Cl to 1 Ni"}, "top": {"eV_against_the_top_on_the_structures_mesh": 0.0, "parting_N17–Si28_Å": 2.28, "bonded": "N to 1 Ni (×2); Si to 3 Ni; Cl to 1 Ni"}, "after": {"eV_against_the_top_on_the_structures_mesh": -0.19, "parting_N17–Si28_Å": 3.07, "bonded": "N to 1 Ni (×2); H to 1 Ni; Si to 3 Ni and 1 Si; Cl to 1 Ni"}}, "at_the_top": {"bonds_to_the_slab_Å": {"N6–Ni(s)": [2.0], "N17–Ni(s)": [1.97], "Si28–Ni(s)": [2.18, 2.31, 2.52], "Cl30–Ni(s)": [2.41]}, "own_bonds_Å": {"C1–C5": 1.51, "C5–N6": 1.32, "N6–C7": 1.49, "C7–C9": 1.52, "C7–C13": 1.53, "C5–N17": 1.38, "N17–C18": 1.51, "C18–C20": 1.55, "C18–C24": 1.53, "N17–Si28": 2.28, "Si28–Cl29": 2.09, "Si28–Cl30": 2.19}, "bader_charge_e": -0.13, "bader_charges_e": {"C1": 0.01, "C5": 0.98, "N6": -1.07, "C7": 0.33, "C9": 0.01, "C13": 0.01, "N17": -1.11, "C18": 0.31, "C20": 0.01, "C24": 0.01, "Si28": 1.67, "Cl29": -0.74, "Cl30": -0.66}, "work_function_eV": {"clean": 4.96, "with_it": 4.09}, "d_band_centre_of_the_bonded_atoms_when_clean_eV": -1.56, "largest_move_of_a_slab_atom_Å": 0.72, "wavenumbers_cm-1": "92i 46 61 64 79 93 109 115 131 140 148 153 170 174 179 196 205 215 225 227 260 275 304 327 341 387 402 414 449 481 498 501 525 584 675 767 808 846 894 896 907 928 936 978 1005 1014 1068 1095 1117 1122 1124 1160 1260 1272 1299 1301 1342 1347 1357 1360 1361 1382 1398 1417 1420 1422 1425 1432 1439 1445 1458 1463 1478 2684 2926 2939 2945 2947 2954 2972 2981 2997 3002 3004 3006 3023 3025 3030 3054 3142", "structure_Å": "C1 0.00 0.00 4.19; H2 -0.88 -0.52 4.56; H3 0.87 -0.48 4.67; H4 -0.05 1.04 4.53; C5 0.12 -0.11 2.69; N6 0.95 0.67 2.02; C7 1.86 1.52 2.83; H8 1.86 1.14 3.86; C9 3.31 1.39 2.37; H10 3.47 1.87 1.39; H11 3.60 0.34 2.29; H12 3.97 1.89 3.09; C13 1.37 2.97 2.87; H14 1.34 3.41 1.86; H15 0.35 3.03 3.28; H16 2.04 3.58 3.49; N17 -0.60 -1.10 2.07; C18 -1.98 -1.45 2.56; H19 -2.37 -2.09 1.76; C20 -2.12 -2.26 3.87; H21 -1.19 -2.76 4.16; H22 -2.45 -1.63 4.72; H23 -2.89 -3.04 3.73; C24 -2.87 -0.21 2.61; H25 -2.63 0.45 3.46; H26 -3.93 -0.50 2.69; H27 -2.73 0.42 1.69; Si28 0.61 -2.82 1.19; Cl29 -0.27 -4.39 2.25; Cl30 2.40 -2.49 2.41; Ni(s) 0.94 0.91 0.02; Ni(s) -0.46 -1.26 0.11; Ni(s) 0.60 -2.99 -1.33; Ni(s) 2.62 -3.13 0.10"}}, "notes": ["Whatever has over nine atoms other than H is in a wider cell than the rest. Each energy is taken against its own cell's clean slab."], "run_times": ["a search for a fragment's poses with the learned potential PET-MAD (138 atoms): 2,006 s on 16 vCPUs (Intel Xeon).", "a search for a step's saddles with the learned potential PET-MAD (138 atoms): 1,631 s on 16 vCPUs (Intel Xeon).", "rev-vdW-DF2 search for a saddle and its ends in our DFT code, with the learned potential PET-MAD choosing the steps (138 atoms): 1,808 s on 16 vCPUs (AMD EPYC).", "rev-vdW-DF2 relaxation of a slab in our DFT code (108 atoms): 70 s on 16 vCPUs (AMD EPYC).", "rev-vdW-DF2 single point on a slab in our DFT code, with a search for lower electronic states, 3 runs (108 to 138 atoms): 65 to 739 s each on 16 vCPUs (AMD EPYC).", "r²SCAN+rVV10 single point on a slab in our DFT code, with a search for lower electronic states, 2 runs (108 to 138 atoms): 226 to 272 s each on 16 vCPUs (AMD EPYC).", "optB88-vdW single point on a slab in our DFT code, with a search for lower electronic states, 2 runs (108 to 138 atoms): 58 to 76 s each on 16 vCPUs (AMD EPYC).", "RPBE single point on a slab in our DFT code, with a search for lower electronic states, 2 runs (108 to 138 atoms): 70 to 72 s each on 16 vCPUs (AMD EPYC, Intel Xeon).", "searches for saddles and their ends with a learned potential, and not DFT (138 atoms): 28 s on one shared H100.", "rev-vdW-DF2 force constants of an adsorbate by finite differences in our DFT code, 5 runs (138 atoms): 1,008 to 2,167 s each on 16 vCPUs (AMD EPYC, Intel Xeon)."]}